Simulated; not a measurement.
{"formula": "Rb2K2ZnSb2", "space_group": "R-3m", "property": "relaxed structure and formation energy", "method": {"name": "r²SCAN+rVV10", "program": "dft"}, "notes": ["A learned potential took the relaxation's first steps, and DFT finished it. No distortion of lower symmetry was looked for, except any that an order of spins or orbitals brings, so the crystal may be unstable against one.", "The values with spin–orbit coupling rest on a further run, with no atom moved. All the others leave it out.", "The hull is built from a list of measured and predicted phases of these elements, in the same method. Most of those were relaxed by a learned potential and then loosely by DFT, which in a few left the potential's cell as it was.", "The formation energy is relative to bcc Rb, bcc K, hcp Zn and rhombohedral Sb.", "Our list of phases has no other structure of this formula, so none was compared.", "The gap in r²SCAN+rVV10 is typically 20 to 30% too narrow, by our tests."], "values": {"formation_energy_eV_per_atom": -0.536, "energy_above_hull_meV_per_atom": 21, "cohesive_energy_eV_per_atom": 2.08, "band_gap_eV": 1.26, "gap_is_direct": false, "least_direct_gap_eV": 1.35, "density_g_per_cm3": 3.02, "volume_Å3_per_atom": 43.77, "magnetic_order": "none", "formation_energy_with_spin_orbit_eV_per_atom": -0.537, "band_gap_with_spin_orbit_eV": 1.2, "least_direct_gap_with_spin_orbit_eV": 1.2, "dimensions_of_bonding": 3, "is_polar": false, "nearest_neighbours_Å": {"Zn–Sb": 2.47, "K–Sb": 3.48, "Rb–Sb": 3.73}, "neighbours": {"Rb": "3 Sb at 3.73 Å, 3 Zn at 3.74 Å, 4 K (3 at 4.21 and 1 at 4.80 Å) and 3 Rb at 4.31 Å", "K": "4 Sb (1 at 3.48 and 3 at 3.69 Å), 4 Rb (3 at 4.21 and 1 at 4.80 Å) and 3 K at 4.26 Å", "Zn": "2 Sb at 2.47 Å (180° apart) and 6 Rb at 3.74 Å", "Sb": "1 Zn at 2.47 Å, 4 K (1 at 3.48 and 3 at 3.69 Å) and 3 Rb at 3.73 Å"}, "lowest_mixture_of_other_formulas": [{"formula": "Rb5K3Zn2Sb4", "space_group": "P1", "share_of_atoms": 0.5, "formation_energy_eV_per_atom": -0.556, "structure_is_from": "our own calculations"}, {"formula": "Rb3K5Zn2Sb4", "space_group": "C2", "share_of_atoms": 0.5, "formation_energy_eV_per_atom": -0.559, "structure_is_from": "our own calculations"}], "energy_above_that_mixture_meV_per_atom": 21}, "structure": {"cell": {"a": 6.101, "c": 28.515}, "sites": [["Rb", "6c", 0, 0, 0.3769], ["K", "6c", 0, 0, 0.2087], ["Zn", "3a", 0, 0, 0], ["Sb", "6c", 0, 0, 0.0866]], "relaxed_in": "r²SCAN+rVV10", "before_relaxation": {"source": "a calculated one from the Open Quantum Materials Database", "space_group": "R-3m", "cell": {"a": 6.187, "c": 28.907}, "sites": [["Rb", "6c", 0, 0, 0.3793], ["K", "6c", 0, 0, 0.2087], ["Zn", "3a", 0, 0, 0], ["Sb", "6c", 0, 0, 0.0868]]}}, "notes_on_the_results": {"notes": ["No moments survive from a start with parallel spins.", "The band gap is indirect, from the zone-boundary point k = (0, 0.5, 1) to Γ. The least direct gap lies at Γ. Here k is in the reciprocal axes of the conventional cell."], "on_the_method": {"known_error": "On compounds with a large volume per atom in our tests, it missed measured formation enthalpies by 0.06 eV per atom and volumes by 1.7% on average. Its competing phases and elements may have used any of our builds. Put on one zero, their energies agreed within 0.13 meV per atom in nine of ten, but about one magnetic run in fifty ended in another state."}}, "run_times": {"relaxation_and_ground_state": ["The learned potential PET-MAD, first guess at the structure, which DFT may not use (7 atoms): 14 s on 4 vCPUs (AMD EPYC).", "r²SCAN+rVV10 single point, 2 runs (7 atoms): 7 s (25 k-points) and 17 s (32 k-points, spin-polarised) on 4 vCPUs (Intel Xeon).", "r²SCAN+rVV10 relaxation (7 atoms, 32 k-points, 6 steps): 23 s on 4 vCPUs (Intel Xeon).", "r²SCAN+rVV10 relaxation (7 atoms, 196 k-points, 3 steps): 11 s on 16 vCPUs (Intel Xeon).", "r²SCAN+rVV10 single point with band energies, 2 runs (7 atoms, 32 k-points): 13 s (bands at 19 k-points) and 18 s (bands at 40 k-points) on 4 vCPUs (Intel Xeon).", "r²SCAN+rVV10+SOC single point with band energies (7 atoms, 25 k-points, bands at 8 k-points): 4 s on 16 vCPUs (Intel Xeon).", "Together these used 10 vCPU-minutes."]}}